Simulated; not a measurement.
{"formula": "Na3Tl3CaI8", "space_group": "R-3m", "property": "orbital make-up of the electronic states", "method": {"name": "r²SCAN+rVV10, with Löwdin's projections of the states", "program": "our DFT code", "known_error": "In our tests on 61 crystals, our DFT code and VASP agreed within 0.05 eV on a centre and 1 point on a share nine times in ten, but another choice of orbitals often changes a share by 10 to 60% of itself, and typically moves a centre by 0.1 eV, or by 0.3 for an early metal's d and 0.7 for a metal's p."}, "notes": ["Our DFT code projects the states on free atoms' orbitals, made orthogonal by Löwdin's method, and our own script averages over energy, so counts and shares are approximate.", "A shell's centre is the mean energy of the middle 80% of its filled states, over all its element's atoms, and its marks are the means around their 10% and 90% points. Its count includes its share of the bonds, so a formally empty shell has one too.", "Energies are from the valence-band top, and states are counted down to −17 eV. A shell may have gaps between its marks, so its centre is a mean and needn't be a level. Weight in a distant band can pull a mark far out, and the centre too.", "The shares of the highest filled and the lowest empty state are means over any states that are degenerate with them. Those within 0.3 eV can differ, since a flatter band nearby can outweigh that state.", "The rest of the states lies in shells that aren't named, such as most elements' outer s, or in no orbital, as between the atoms. Most metals' empty p shells aren't projected on, so their neighbours' counts and shares take in part of that weight.", "The empty d shell of Ca is projected on for the shares, and not for the counts.", "The d shell of Ca is wide enough to take in part of the neighbours' states, so its weight in the filled states can be too high.", "These states are calculated without spin–orbit coupling, which would split I 5p and Tl 6p.", "The remaining notes are on the crystal's structure and ground state.", "Without spin–orbit coupling, the gap in r²SCAN+rVV10 of a halide of Tl or Pb is typically about 10% too narrow.", "With spin–orbit coupling a gap in r²SCAN+rVV10 is usually too narrow, so it needn't be nearer the real one than the gap without."], "structure": {"cell": {"a": 9.181, "c": 24.168}, "sites": [["Na", "9d", 0.5, 0, 0.5], ["Tl", "9e", 0.5, 0, 0], ["Ca", "3b", 0, 0, 0.5], ["I", "6c", 0, 0, 0.2406], ["I", "18h", 0.1642, 0.8358, 0.5732]], "relaxed_in": "r²SCAN+rVV10", "starting_structure": "a calculated one from the Alexandria database"}, "values": {"filled_shells": {"Tl 6s": {"electrons_per_atom": 2.0, "centre_eV": -4.08, "lower_mark_eV": -5.0, "upper_mark_eV": -0.6}, "Tl 6p": {"electrons_per_atom": 0.9, "centre_eV": null, "lower_mark_eV": null, "upper_mark_eV": -1.4}, "I 5p": {"electrons_per_atom": 5.5, "centre_eV": -1.65, "lower_mark_eV": -2.8, "upper_mark_eV": -0.8}}, "shares_within_0.3_eV_of_the_valence_band_top_percent": {"I 5p": 76, "Tl 6s": 22, "Tl 6p": 1, "the rest": 1}, "shares_within_0.3_eV_of_the_conduction_band_bottom_percent": {"Tl 6p": 68, "I 5p": 14, "the rest": 17}, "shares_of_the_highest_filled_state_percent": {"I 5p": 77, "Tl 6s": 22, "the rest": 1}, "shares_of_the_lowest_empty_state_percent": {"Tl 6p": 70, "I 5p": 14, "the rest": 16}}, "ground_state": {"method": "r²SCAN+rVV10", "program": "our DFT code", "energy_above_hull_meV_per_atom": 24, "magnetic_order": "none"}, "notes_on_the_results": {"notes": ["Part of Tl 6p lies far down, among the s bands, which pull its lower mark down to −11.9 eV, and can pull its centre too, which comes out at −3.63 eV, so neither is given as a value."]}, "run_times": {"this_property": ["Our DFT code, r²SCAN+rVV10 single point with density of states, 2 runs (15 atoms, 4×4×4 k-mesh, 8×8×8 k-mesh for the density of states): 51 to 63 s each on 16 vCPUs (Intel Xeon).", "Of these, the runs added for the analysis of the shells (methods run: r²SCAN+rVV10) used 14 vCPU-minutes.", "Of these, the runs added for the analysis of the band edges (methods run: r²SCAN+rVV10) used 17 vCPU-minutes.", "A calculation may also rest on runs that weren't added for it."]}}